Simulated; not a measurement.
{"property": "local vibrational modes of a defect", "host": "bulk 2H-WSe₂", "formula": "WSe2", "defect": "N on a site of Se paired with a vacancy of Se", "symbol": "N_Se–v_Se", "charge": "+1", "space_group_of_the_host": "P6_3/mmc", "series": ["Local modes of N on a site of Se paired with another defect, in bulk 2H-WSe₂", "Local modes of N_Se–v_Se in bulk 2H-WSe₂, by charge", "Local modes of N_Se–v_Se(+1) across hosts"], "method": "Every value is calculated by DFT, and not measured, in the plane-wave PAW program VASP 6.6.1, and is in the meta-GGA r²SCAN unless it's under another method's name. The cell has 72 sites, on the measured lattice (Schutte et al., Journal of Solid State Chemistry, 1987, doi:10.1016/0022-4596(87)90057-0), with one mean-value k-point, a cutoff of 500 eV and the PAW files N_GW_new, Se_GW and W_sv_GW. Its charge has a uniform background, and its forces no correction for that. Each run began with a rough one in PBEsol, from neutral atoms, whose mismatch in charge can set off a BRMIX warning there. The form and spin that it starts from were the lowest at this charge in HSE06, in a search of many sites, shapes and spins in our DFT code, on an earlier build, in which this charge is stable for some Fermi levels. That leaves out states whose carrier spreads into the host's bands. Such a search misses a lower form in about 4% of cases. r²SCAN relaxed that start, and moved the light atom (N#1) by ±0.02 Å along three axes. The other force constants began as the perfect supercell's in r²SCAN, with guessed springs for new bonds. Those that a local mode needs were then calculated, by further moves along it, until at least 95% of it lay along calculated moves. That analysis is by our own code. To compare methods, the screened hybrid HSE06 and the GGAs PBEsol and RPBE were each set to relax the defect in that cell, and to move it there along the highest of those modes, up to three (only the highest of a degenerate set), allowing for a small change in their shape. All keep that one lattice. Each method's own would change its values. There is no dispersion term, spin–orbit coupling, temperature or zero-point expansion of the lattice.", "lab_check": "For modes of heavier atoms, r²SCAN passed a check against 45 measured lines in semiconductors, with none in an oxide. It found no mode for one. Its harmonic values of the rest were 2.0% off on average and 9% at worst, and its changes between defects in one host were 8% off, with the right sign in 269 of the 270 that were over 3%. HSE06 was about 2% off, and PBEsol and RPBE 3 to 4% too low. Over both H and heavier atoms, 45 isotope shifts were 4.6% off. Most of the measured lines were read in abstracts, reviews and tables, and no mode in a gap of the host's bands was among them.", "known_error": "In 95 defects in oxides, nitrides and other crystals with wide gaps, a cell of about twice this size changed local modes by 0.5% on average and 2.6% at most, but for one that relaxed otherwise. A 2×2×2 k-mesh changed those of about 120 defects by 0.2% on average and 3% at most. Harder PAW files at 950 eV changed 115 defects' modes by 0.5% on average and 7% at most. Moving every atom changed three defects' by at most 0.2%. A mode near a band's edge can count as local in one cell and not in another, and one can be missed if it's weakly localised, above all in a gap, or if it lies mostly on a displaced neighbour. Under 1,000 cm⁻¹ HSE06's values, which come from its forces, are now and then rough. ", "definitions": "A local mode here lies outside the perfect crystal's phonon bands (over 1% above their top, or in a gap and 2.5% clear of them), and has at least 30% of its kinetic energy on the light atoms and their neighbours. The defect's other atoms may have modes of their own, which are given apart, and only where they were calculated and lie over 2% above the bands. The point group is that of the atoms within about 3 Å of the defect, to 0.05 Å. Modes that it makes degenerate are given as one, at their mean, since the cell's shape and its k-points can split them, and can lower the point group too. Wavenumbers are harmonic unless they're called anharmonic, and are for each element's commonest isotope. Whether a mode shows in infrared absorption or Raman scattering isn't calculated. A light atom's force constants and own wavenumbers are with every other atom held, along its three principal axes, and aren't lines of a spectrum. Its quartiles are those of the wavenumbers among which its kinetic energy along that axis is shared once all atoms move. Inside the host's bands these are rough, since they rest mostly on the perfect crystal's force constants, and are no sharp lines. A small v is a vacancy.", "structure_in_r²SCAN": {"shape": "One N lies between the sites, with 3 W at 1.94 to 1.95 Å. A 3-fold site of Se is empty, 1.12 Å from the N. A 3-fold site of Se is empty, 2.21 Å from the N. The two empty sites are 3.33 Å apart.", "point_group": "C3v", "atoms_Å": {"N#1": "0.000 0.000 0.000", "W#2": "-1.615 0.934 -0.544", "W#3": "0.003 -1.868 -0.542", "W#4": "1.619 0.935 -0.545"}, "largest_force_left_eV/Å": 0.007}, "electrons_in_r²SCAN": {"net_spin_μB": 0, "least_gap_within_one_spin_at_the_k_point_eV": 0.89, "energies_of_other_net_spins_above_it_unrelaxed_eV": {"2 μB": 0.82}}, "top_of_the_host's_phonon_bands_in_r²SCAN": "313 cm⁻¹, from the force constants of a perfect cell of 120 sites. Those lack the long-range field of the longest longitudinal optical waves, which may lie higher, or in a gap. Without that field a gap among the optical bands can also close, and a mode in it then isn't listed.", "local_modes": [{"r²SCAN_wavenumber_cm⁻¹": 722, "degeneracy": 2, "split_in_this_cell_into_cm⁻¹": [724, 719], "lies": "130% above the host's phonon bands", "shares_of_its_kinetic_energy": {"N#1": 0.96}, "isotopes_in_r²SCAN": [{"change": "¹⁵N in place of ¹⁴N at N#1", "wavenumber_cm⁻¹": 698, "shift_cm⁻¹": -23.4}], "by_method_cm⁻¹": {"r²SCAN": 724, "HSE06": 733, "PBEsol": 710, "RPBE": 699}, "methods'_range_as_%_of_their_mean": 4.8}, {"r²SCAN_wavenumber_cm⁻¹": 443, "degeneracy": 1, "lies": "41% above the host's phonon bands", "shares_of_its_kinetic_energy": {"N#1": 0.81, "W#2": 0.06, "W#3": 0.06, "W#4": 0.06}, "moves_for_a_longest_of_1": {"N#1": "0.00 0.00 1.00", "W#2": "-0.06 0.03 -0.04", "W#3": "0.00 -0.06 -0.04", "W#4": "0.06 0.03 -0.04"}, "changes_of_bonds_with_those_moves": {"N#1–W#2": 0.35, "N#1–W#3": 0.35, "N#1–W#4": 0.35}, "direction_of_N#1's_move": "0° from the c axis", "isotopes_in_r²SCAN": [{"change": "¹⁵N in place of ¹⁴N at N#1", "wavenumber_cm⁻¹": 431, "shift_cm⁻¹": -12.1}], "by_method_cm⁻¹": {"r²SCAN": 443, "HSE06": 431, "PBEsol": 458, "RPBE": 463}, "methods'_range_as_%_of_their_mean": 7.2}], "light_atoms_in_r²SCAN": [{"atom": "N#1", "neighbours_Å": {"W#2": 1.943, "W#3": 1.945, "W#4": 1.947}, "principal_axes": [{"axis": "0.63 -0.78 0.00", "force_constant_eV/Å²": 25.9, "own_wavenumber_cm⁻¹": 710, "quartiles_cm⁻¹": [720, 720, 720]}, {"axis": "-0.78 -0.63 0.00", "force_constant_eV/Å²": 25.6, "own_wavenumber_cm⁻¹": 705, "quartiles_cm⁻¹": [720, 720, 720]}, {"axis": "0.00 0.00 1.00", "force_constant_eV/Å²": 8.49, "own_wavenumber_cm⁻¹": 406, "quartiles_cm⁻¹": [440, 440, 440]}]}], "bonds_by_method_Å": {"mean from N#1 to W#2, W#3 and W#4": {"r²SCAN": 1.945, "HSE06": 1.939, "PBEsol": 1.947, "RPBE": 1.957}}, "host_crystal": {"primitive_cell_Å": ["3.2820 0.0000 0.0000", "-1.6410 2.8423 0.0000", "0.0000 0.0000 12.9600"], "supercell_matrices": {"72 sites": [[-2, 2, 0], [-4, -2, 0], [1, 0, 1]]}}, "run_times": ["r²SCAN relaxation, force constants and local modes, in VASP, in the small cell (71 atoms): 2,670 s on 16 vCPUs (Intel Xeon).", "HSE06 relaxation and displacements, in VASP, in the small cell (71 atoms): 3,847 s on 32 vCPUs (AMD EPYC).", "PBEsol relaxation and displacements, in VASP, in the small cell (71 atoms): 920 s on 16 vCPUs (AMD EPYC).", "RPBE relaxation and displacements, in VASP, in the small cell (71 atoms): 591 s on 16 vCPUs (Intel Xeon).", "r²SCAN single point at another spin, in VASP, in the small cell (71 atoms): 198 s on 32 vCPUs (AMD EPYC)."]}